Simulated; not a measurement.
{"formula": "AgAu4Bi", "space_group": "F-43m", "property": "relaxed structure and formation energy", "method": {"name": "r²SCAN", "program": "our DFT code", "known_error": "On alloys and other crystals with few anions or none in our tests, it missed measured formation enthalpies by 0.05 eV per atom and volumes by 1.5% on average. Its competing phases and elements may have used any of our builds. Put on one zero, their energies agreed within 0.13 meV per atom in nine of ten, but about one magnetic run in fifty ended in another state."}, "notes": ["A learned potential took the relaxation's first steps, and DFT finished it. No distortion of lower symmetry was looked for, except any that an order of spins or orbitals brings, so the crystal may be unstable against one.", "The hull is built from a list of measured and predicted phases of these elements, in the same method. Most of those were relaxed by a learned potential and then loosely by DFT, which in a few left the potential's cell as it was.", "In our tests the cohesive energies of 22 transition metals missed by 0.4 eV per atom on average, and a compound carries its elements' errors in proportion.", "The states at the Fermi level are averaged over about 0.1 eV.", "The formation energy is relative to fcc Ag, fcc Au and rhombohedral Bi.", "Our list of phases has no other structure of this formula, so none was compared."], "values": {"formation_energy_eV_per_atom": 0.065, "energy_above_hull_meV_per_atom": 109, "cohesive_energy_eV_per_atom": 3.08, "band_gap_eV": 0.0, "states_at_fermi_level_per_eV_per_atom": 0.29, "unenhanced_sommerfeld_coefficient_mJ_per_K2_per_mol_of_atoms": 0.68, "density_g_per_cm3": 15.12, "volume_Å3_per_atom": 20.22, "magnetic_order": "none", "formation_energy_with_spin_orbit_eV_per_atom": 0.078, "band_gap_with_spin_orbit_eV": 0.0, "states_at_fermi_level_with_spin_orbit_per_eV_per_atom": 0.26, "dimensions_of_bonding": 3, "is_polar": false, "nearest_neighbours_Å": {"Au–Au": 2.77, "Ag–Au": 3.26, "Au–Bi": 3.26}, "neighbours": {"Ag": "12 Au at 3.26 Å and 4 Bi at 3.40 Å", "Au": "6 Au (3 at 2.77 and 3 at 2.79 Å), 3 Ag at 3.26 Å and 3 Bi at 3.26 Å [icosahedron]", "Bi": "12 Au at 3.26 Å and 4 Ag at 3.40 Å"}, "lowest_mixture_of_other_formulas": [{"formula": "AgAu3", "space_group": "Pm-3m", "share_of_atoms": 0.667, "formation_energy_eV_per_atom": -0.06, "structure_is_from": "the Materials Project"}, {"formula": "AuBi", "space_group": "P6_3/mmc", "share_of_atoms": 0.333, "formation_energy_eV_per_atom": -0.012, "structure_is_from": "Alexandria"}], "energy_above_that_mixture_meV_per_atom": 109}, "structure": {"cell": {"a": 7.859}, "sites": [["Ag", "4a", 0, 0, 0], ["Au", "16e", 0.6255, 0.6255, 0.6255], ["Bi", "4c", 0.25, 0.25, 0.25]], "relaxed_in": "r²SCAN", "before_relaxation": {"source": "a calculated one from the Alexandria database", "space_group": "F-43m", "cell": {"a": 7.931}, "sites": [["Ag", "4a", 0, 0, 0], ["Au", "16e", 0.6254, 0.6254, 0.6254], ["Bi", "4c", 0.25, 0.25, 0.25]]}}, "notes_on_the_results": {"notes": ["The values with spin–orbit coupling rest on a further run, with no atom moved. All the others leave it out. In our tests on six compounds, our DFT code and VASP differed by 0.01 eV per atom on average in the coupling's effect on the formation energy. The coupling's change in the states at the Fermi level is only rough, above all near a band's edge, since its tetrahedra aren't corrected for the bands' curvature.", "No lower state came from starting with parallel or opposed spins.", "Its electrons could fill whole bands, but these overlap the next by at least 0.96 eV."]}, "run_times": {"relaxation_and_ground_state": ["The learned potential PET-MAD, first guess at the structure, which DFT may not use (6 atoms): 16 s on 4 vCPUs (AMD EPYC).", "Our DFT code, r²SCAN single point, 9 runs: from 7 s (6 atoms, 7×7×7 k-mesh, light settings) to 63 s (12 atoms, 216 k-points, spin-polarised, light settings) on 4 vCPUs (Intel Xeon), summing to 2.7 min.", "Our DFT code, r²SCAN single point (12 atoms, 256 k-points, spin-polarised, light settings): 21 s on 16 vCPUs (Intel Xeon).", "Our DFT code, r²SCAN relaxation (6 atoms, 7×7×7 k-mesh, 4 steps): 16 s on 4 vCPUs (Intel Xeon).", "Our DFT code, r²SCAN single point with band energies (6 atoms, 7×7×7 k-mesh, bands at 72 k-points): 17 s on 4 vCPUs (Intel Xeon).", "Our DFT code, r²SCAN single point with density of states (6 atoms, 6×6×6 k-mesh, 12×12×12 k-mesh for the density of states): 17 s on 4 vCPUs (Intel Xeon).", "Our DFT code, r²SCAN+SOC single point with density of states (6 atoms, 6×6×6 k-mesh, 12×12×12 k-mesh for the density of states): 11 s on 16 vCPUs (AMD EPYC).", "Together these used 24 vCPU-minutes."]}}